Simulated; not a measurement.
{"formula": "Ho5Tl3", "space_group": "P6_3/mcm", "property": "phonon spectrum", "method": {"name": "harmonic phonons by finite displacements in r²SCAN", "program": "Our DFT code for the forces and phonopy 4.13 for the interpolation, with our own scripts for the force constants and sums", "known_error": "In our tests of r²SCAN, 11 of 136 crystals with a measured structure had an imaginary mode, and in 7 crystals whose lowest mode was at 20i to 73i cm⁻¹, VASP's lay within 9 cm⁻¹ of it."}, "notes": ["The force constants are from frozen waves at 4 distinct wavevectors, on a superlattice that is at least 13 Å across.", "The electrons are smeared by 0.15 eV, which weakens any anomaly that comes from the Fermi surface.", "The zone's boundary is listed only where a wave doubles the cell.", "In a metal an imaginary mode can depend on the functional: in our test on a compound without moments, one of about 70i cm⁻¹ in r²SCAN was a real 75 in PBEsol.", "The k-points can move a metal's low modes far: in our tests a denser mesh raised one by half in one metal, and made a large imaginary one real in another.", "The dispersion's lines are in the reciprocal axes of the conventional cell, and run from Γ up to the wave that doubles the primitive cell. A point with * is interpolated, which is least sure for the lowest branches, and can make a real mode imaginary.", "A negative frequency is an imaginary one.", "The vibrations are calculated without spin–orbit coupling, which can shift them with such heavy atoms.", "Our tests of these vibrations against measurement had no crystal with a partly filled 4f shell in the core.", "The remaining notes are on the crystal's structure and ground state.", "Ho is calculated as trivalent, with its 4f electrons held in the core, so their moment and levels are left out. Its PAW file is pslibrary's, regenerated with an added f projector that was set by agreement with VASP.", "The ground state's values with spin–orbit coupling are our DFT code's without it, plus the changes that VASP finds in r²SCAN, since our DFT code can't add it with our PAW files that hold 4f electrons in the core."], "caution": "Some of these results are doubtful; see the notes after them.", "values": {"has_imaginary_modes": true, "most_imaginary_frequency_cm-1": -26, "most_imaginary_at": "Γ", "highest_frequency_cm-1": 137, "optical_frequencies_at_gamma_cm-1": [-26, -26, 48, 48, 49, 49, 49, 51, 56, 56, 61, 61, 62, 62, 64, 64, 67, 72, 72, 75, 75, 77, 77, 78, 78, 82, 84, 84, 87, 87, 88, 101, 101, 103, 103, 103, 105, 105, 106, 106, 113, 117, 117, 136, 137], "frequencies_at_zone_boundary_cm-1": {"M": [-25, 22, 29, 34, 40, 41, 43, 47, 50, 52, 54, 54, 58, 60, 60, 63, 64, 67, 70, 70, 71, 71, 71, 74, 77, 77, 78, 78, 79, 84, 87, 87, 88, 89, 93, 95, 96, 98, 99, 99, 111, 113, 113, 117, 119, 120, 135, 135], "L": [21, 21, 29, 29, 32, 32, 48, 48, 49, 49, 55, 55, 56, 56, 60, 60, 62, 62, 71, 71, 72, 72, 74, 74, 75, 75, 83, 83, 86, 86, 90, 90, 98, 98, 100, 100, 101, 101, 107, 107, 109, 109, 114, 114, 119, 119, 119, 119], "A": [22, 22, 22, 22, 38, 38, 38, 38, 51, 51, 58, 58, 58, 58, 61, 61, 66, 66, 66, 66, 70, 70, 73, 73, 75, 75, 75, 75, 92, 92, 93, 93, 93, 93, 100, 100, 103, 103, 103, 103, 112, 112, 112, 112, 115, 115, 125, 125]}, "dispersion_cm-1": {"(ζ, 0, 0)": {"ζ = 0": [-26, -26, 0, 0, 0, 48, 48, 49, 49, 49, 51, 56, 56, 61, 61, 62, 62, 64, 64, 67, 72, 72, 75, 75, 77, 77, 78, 78, 82, 84, 84, 87, 87, 88, 101, 101, 103, 103, 103, 105, 105, 106, 106, 113, 117, 117, 136, 137], "ζ = 1/4*": [-25, -11, 18, 22, 35, 42, 44, 48, 50, 51, 54, 56, 57, 58, 59, 62, 64, 65, 66, 68, 69, 72, 74, 74, 74, 76, 83, 83, 84, 84, 85, 87, 88, 89, 91, 95, 97, 99, 102, 102, 109, 113, 115, 115, 117, 117, 135, 136], "ζ = 1/2": [-25, 22, 29, 34, 40, 41, 43, 47, 50, 52, 54, 54, 58, 60, 60, 63, 64, 67, 70, 70, 71, 71, 71, 74, 77, 77, 78, 78, 79, 84, 87, 87, 88, 89, 93, 95, 96, 98, 99, 99, 111, 113, 113, 117, 119, 120, 135, 135]}, "(ζ, ζ, 0)": {"ζ = 0": [-26, -26, 0, 0, 0, 48, 48, 49, 49, 49, 51, 56, 56, 61, 61, 62, 62, 64, 64, 67, 72, 72, 75, 75, 77, 77, 78, 78, 82, 84, 84, 87, 87, 88, 101, 101, 103, 103, 103, 105, 105, 106, 106, 113, 117, 117, 136, 137], "ζ = 1/3*": [-26, 30, 35, 35, 39, 39, 41, 41, 43, 56, 56, 56, 56, 61, 62, 66, 66, 67, 69, 71, 71, 71, 74, 77, 77, 78, 78, 80, 80, 81, 82, 83, 87, 87, 90, 90, 96, 101, 101, 105, 109, 111, 111, 119, 119, 121, 134, 134], "ζ = 1/2": [-25, 22, 29, 34, 40, 41, 43, 47, 50, 52, 54, 54, 58, 60, 60, 63, 64, 67, 70, 70, 71, 71, 71, 74, 77, 77, 78, 78, 79, 84, 87, 87, 88, 89, 93, 95, 96, 98, 99, 99, 111, 113, 113, 117, 119, 120, 135, 135]}, "(0, 0, ζ)": {"ζ = 0": [-26, -26, 0, 0, 0, 48, 48, 49, 49, 49, 51, 56, 56, 61, 61, 62, 62, 64, 64, 67, 72, 72, 75, 75, 77, 77, 78, 78, 82, 84, 84, 87, 87, 88, 101, 101, 103, 103, 103, 105, 105, 106, 106, 113, 117, 117, 136, 137], "ζ = 1/4*": [-16, -16, 21, 21, 35, 41, 41, 49, 49, 50, 50, 52, 54, 63, 63, 63, 63, 68, 69, 69, 69, 71, 71, 72, 74, 76, 79, 79, 83, 83, 85, 93, 93, 93, 99, 102, 103, 104, 104, 105, 105, 107, 107, 116, 116, 116, 130, 133], "ζ = 1/2": [22, 22, 22, 22, 38, 38, 38, 38, 51, 51, 58, 58, 58, 58, 61, 61, 66, 66, 66, 66, 70, 70, 73, 73, 75, 75, 75, 75, 92, 92, 93, 93, 93, 93, 100, 100, 103, 103, 103, 103, 112, 112, 112, 112, 115, 115, 125, 125]}}, "density_of_states": {"bin_width_cm-1": 10, "percent_of_modes": [0, 1, 4, 5, 8, 11, 13, 13, 11, 10, 8, 10, 2, 2], "percent_imaginary": 1.6}, "mean_frequency_cm-1": null, "zero_point_energy_meV_per_atom": null, "vibrational_entropy_J_per_K_mol_atoms": null, "isochoric_heat_capacity_J_per_K_mol_atoms": null}, "structure": {"cell": {"a": 8.916, "c": 6.593}, "sites": [["Ho", "4d", "1/3", "2/3", 0], ["Ho", "6g", 0.2365, 0, 0.25], ["Tl", "6g", 0.5979, 0, 0.25]], "relaxed_in": "r²SCAN", "starting_structure": "a calculated one from the Materials Project"}, "ground_state": {"method": "r²SCAN", "program": "our DFT code", "energy_above_hull_meV_per_atom": 12, "magnetic_order_without_4f_moments": "none"}, "notes_on_the_results": {"notes": ["The imaginary modes weren't calculated again with more k-points, although too few can make one where the bands are steep.", "There are imaginary modes at 2 of the 4 wavevectors that were calculated. The lowest calculated mode is 26i cm⁻¹ at Γ. It has 58% of its kinetic energy on Tl and 42% on Ho. Ho moves furthest. So the crystal, as calculated, would distort at 0 K, unless zero-point motion prevents it. Heat can make such a structure stable, which harmonic phonons can't show.", "The sums over the modes don't count as values, since they need every mode to be real. With every imaginary mode, which is 1.6% of all, taken as a real one of the same size, the sums over the zone give a mean frequency of 76 cm⁻¹, a zero-point energy of 14.1 meV per atom, and at 298 K an entropy of 52.5 and a heat capacity of 24.6 J/(K·mol of atoms).", "The remaining notes are on the crystal's structure and ground state.", "Only estimates put some other structures of this formula higher, so one may still be lower. They rest on stored DFT results in VASP's r²SCAN, shifted by a fit to the scale of our DFT code's r²SCAN. Only the shift depends on structures that a learned potential relaxed.", "Its lanthanide's own metal may have a lower magnetic order or stacking than we have counted, which could raise the energy above the hull slightly.", "In r²SCAN the crystal came out without moments, but a metal with much Ho can have a lower state with weak 5d moments, as the element has. Its formation energy, and any height above the hull, would then be slightly too high."]}, "run_times": {"this_property": ["Our DFT code, r²SCAN single point, 25 runs: from 32 s (16 atoms, 288 k-points) to 8.8 min (32 atoms, 144 k-points) on 16 vCPUs, summing to 2.2 h.", "phonopy, phonon spectrum and thermal properties from given force constants (16 atoms): 2 s on 4 vCPUs (AMD EPYC).", "phonopy, phonon density of states from given force constants (16 atoms): 2 s on 4 vCPUs (AMD EPYC).", "phonopy, phonon dispersion from given force constants (16 atoms): 1 s on 4 vCPUs (AMD EPYC).", "Together these used 35 vCPU-hours."]}}